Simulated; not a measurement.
{"formula": "LaCrWO6", "space_group": "P-31c", "property": "effective masses", "method": {"name": "r²SCAN+U without spin–orbit coupling or phonons, as the bare bands' conductivity masses, averaged over each edge's carriers at 300 K", "program": "The DFT code and BoltzTraP2 26.3.1"}, "notes": ["A carrier's mass is the harmonic mean over directions.", "The distance to the next band is the least at one k-point, among the states within 0.1 eV of the edge.", "A density-of-states mass is that of one band with both spins which would hold as many carriers.", "Spin–orbit coupling on its heavy atoms can change the masses markedly.", "The moments are held in their order, which a real crystal may have lost at 300 K. Another order, even of nearly the same energy, can halve or double a heavy mass.", "These masses can depend strongly on the U, and with the same U two codes differed by a quarter in one of our tests. Real carriers in such a crystal may hop as small polarons, which are left out.", "Coordinates of k are in the reciprocal axes of the conventional cell.", "The remaining notes are on the crystal's structure and ground state.", "In our tests on oxides, the gap in r²SCAN with a U missed measured ones by 0.5 eV on average, and was about as often too wide as too narrow.", "With spin–orbit coupling a gap in r²SCAN+U is usually too narrow, so it needn't be nearer the real one than the gap without.", "r²SCAN+U can choose the wrong magnetic order, or give one to a crystal that really has none."], "caution": "Some of these results are doubtful; see the notes after them.", "structure": {"cell": {"a": 5.161, "c": 10.346}, "sites": [["La", "2b", 0, 0, 0], ["Cr", "2c", "1/3", "2/3", 0.25], ["W", "2d", "2/3", "1/3", 0.25], ["O", "12i", 0.0091, 0.378, 0.6458]], "relaxed_in": "r²SCAN+U (U = 1 eV on Cr and 3 eV on W)", "starting_structure": "a calculated one from the Open Quantum Materials Database"}, "values": {"electron_mass_mₑ": 4.5, "electron_masses_by_direction_mₑ": {"in the ab plane": 6.3, "along c": 2.9}, "electron_density_of_states_mass_mₑ": 2.6, "effective_density_of_conduction_states_at_300_K_per_cm3": 1.1e+20, "conduction_bottom_at": "Γ", "distance_to_the_next_conduction_band_of_its_spin_eV": 0.08, "distance_to_the_conduction_bottom_of_the_other_spin_eV": 0.1, "hole_mass_mₑ": 4.8, "hole_masses_by_direction_mₑ": {"in the ab plane": 4.8, "along c": 4.9}, "hole_density_of_states_mass_mₑ": 6.4, "effective_density_of_valence_states_at_300_K_per_cm3": 4.1e+20, "valence_top_at": "near k = (0.65, −0.3, 0.33)", "distance_to_the_next_valence_band_of_its_spin_eV": 0.0, "distance_to_the_valence_top_of_the_other_spin_eV": 1.34}, "ground_state": {"method": "r²SCAN+U", "program": "dft", "energy_above_hull_meV_per_atom": 23, "magnetic_order": "ferromagnetic", "kind_of_order_is_decided_in_this_method": false}, "notes_on_the_results": {"notes": ["Two bands of one spin meet at the valence top.", "The remaining notes are on the crystal's structure and ground state.", "The magnetic order is undecided, since the lowest states are too close to rank with confidence.", "The gap depends on the order: in r²SCAN+U and on the same k-points, another state, with opposed spins and no net moment, has a gap that is 0.09 eV wider."], "on_the_method": {"known_error": "We have no test on magnets or on bands as narrow as its electrons' and holes', whose masses depend strongly on the functional and the U, and whose real carriers often hop as small polarons."}}, "run_times": {"this_property": ["r²SCAN+U single point with band energies, 6 runs (18 atoms, 196 k-points, spin-polarised): from 12 s (bands at 1 k-point) to 63 s (bands at 320 k-points) on 16 vCPUs (AMD EPYC), summing to 3.3 min.", "BoltzTraP2, band interpolation and Boltzmann transport (18 atoms, 17 bands, 281 irreducible k-points): 10 s on 4 vCPUs (AMD EPYC).", "Together these used 53 vCPU-minutes."]}}